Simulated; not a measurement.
{"formula": "Na3AsS3", "space_group": "P2_13", "property": "point defect", "of": {"defect": "S vacancy"}, "method": {"name": "HSE06 supercell at one k-point, with the atoms held where r²SCAN left them after a search in PBEsol, and corrected for its size", "program": "VASP 6.6.1, with our DFT code for the band gap and the permittivities, and pydefect 0.10.1 for the correction", "known_error": "Seven anion vacancies' levels were 0.5 eV from measured ones on average."}, "notes": ["Charges from +2 to 0 were calculated, in a supercell of 56 atoms whose images lie 12.1 Å apart. There, at one mean-value k-point, away from Γ, VASP relaxed five defect structures with PBEsol, and then, with r²SCAN, the best at each charge that the defect held. A relaxation stops, often at its first step in the second functional, once it is predicted to gain under 4 meV more in the first or 8 meV in the second, and that gain is counted. One that runs out of steps may have up to 50 meV left. The size correction (after Kumagai and Oba) uses a static permittivity of 9.9.", "The remaining notes are on the crystal's structure and ground state.", "The gap in r²SCAN is typically 20 to 30% too narrow, by our tests."], "caution": "Some of these results are doubtful; see the notes after them.", "structure": {"cell": {"a": 8.533}, "sites": [["Na", "4a", 0.0814, 0.0814, 0.0814], ["Na", "4a", 0.3115, 0.3115, 0.3115], ["Na", "4a", 0.8183, 0.8183, 0.8183], ["As", "4a", 0.5278, 0.5278, 0.5278], ["S", "12b", 0.0016, 0.2245, 0.3948]], "relaxed_in": "r²SCAN", "starting_structure": "a measured one from the Crystallography Open Database"}, "values": {"host_band_gap_eV": 3.43, "stable_charges": null, "transition_levels": [{"charges": "+2/+1", "above_valence_band_eV": 0.44, "below_conduction_band_eV": 2.99}, {"charges": "+1/0", "above_valence_band_eV": 1.77, "below_conduction_band_eV": 1.66}]}, "ground_state": {"method": "r²SCAN", "program": "our DFT code", "energy_above_hull_meV_per_atom": 0, "magnetic_order": "none"}, "notes_on_the_results": {"notes": ["VASP then ran HSE06 on three of the defect's structures and on the perfect cell, with the atoms held. Those are the states that were stable in r²SCAN or might become so, and the hybrid hasn't tested any other charge. The valence-band top is the perfect cell's highest level, moved by r²SCAN's step from its k-point to the true top, and the gap of 3.4 eV is HSE06's by our DFT code.", "The study in r²SCAN has these doubts. A separate search, for the crystal's doping limits, found this defect lower, with a formation energy at the valence-band top of 6.94 eV at a charge of −2. So which charges are stable isn't settled, nor is any level or energy that this undercuts. With the Fermi level at the conduction-band bottom, As on S's site and a distant vacancy of As together cost 3.8 eV less, so there this vacancy may turn into such a pair. The hybrid ran only on its structures, so a level beside a charge of −2 isn't settled here either.", "As the Fermi level rises through the gap, the defect's charge seems to go from +2 to +1, then 0. (+2/+1) lies 0.44 eV above the valence-band top and 2.99 eV below the conduction-band bottom. (+1/0) lies 1.77 eV above the valence-band top and 1.66 eV below the conduction-band bottom. No negative state was found to be stable in the gap.", "Counting from the valence-band top, the study from r²SCAN's energies, in the same gap, has (+2/+1) at 0.45 eV; (+1/0) at 1.76 eV.", "At a charge of +2, its nearest As (at first 2.26 Å away) moves about 0.55 Å outwards. At a charge of +1, with one unpaired electron and 65% of the atoms' spin on one As, its nearest As (at first 2.26 Å away) moves about 0.15 Å inwards. At a charge of 0, its nearest As (at first 2.26 Å away) moves about 0.35 Å inwards.", "No run was made at a negative charge, since the search stops where PBEsol shows no level of the defect's own for more electrons, so such a state isn't ruled out.", "In the study in r²SCAN, the last hole at a charge of +2 is bound hardly more deeply, if at all, than one that traps itself in the perfect crystal, which gains 0.67 eV with its self-interaction avoided. So it may belong or pass to the host, and that charge may not be stable. HSE06 often makes so wide a gap too narrow, by a few tenths of an eV or, in the widest, by over 2 eV, so levels may lie further from one edge or both than is given, and one just inside the true gap may be missed.", "The remaining notes are on the crystal's structure and ground state.", "Learned potentials relaxed some other structures of this formula and put them higher, and DFT didn't calculate them, so one may still be lower."]}, "run_times": {"this_property": ["Our DFT code, r²SCAN single point (28 atoms, 3×3×3 k-mesh): 9 s on 4 vCPUs (Intel Xeon 6975P-C).", "Our DFT code, HSE06 single point with band energies (28 atoms, 3×3×3 k-mesh, bands at 2 k-points): 3.1 min on 16 vCPUs (Intel Xeon).", "Our DFT code, r²SCAN single point with band energies (28 atoms, 32 k-points, bands at 4 k-points): 14 s on 4 vCPUs (AMD EPYC).", "Our DFT code, r²SCAN DFPT Γ-point phonons, permittivity and Born charges with their ground state (28 atoms, 32 k-points, further k-points of its own for the field's response): 88 s on 16 vCPUs (AMD EPYC).", "pydefect, finite-size charge corrections, 8 runs: 2 to 4 s each on 4 vCPUs (AMD EPYC), summing to 19 s.", "Its runs, timed or not, include those on the perfect crystal, and the semilocal search for the defect's structures."]}}